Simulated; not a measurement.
{"formula": "TlMn2Br6", "space_group": "P-31m", "property": "magnetic ground state among collinear orders", "method": {"name": "r²SCAN+U+rVV10 (U = 1.7 eV on Mn)", "program": "dft", "known_error": "On oxides and halides with a U in our tests, it told rightly whether a magnet has a net moment or is an antiferromagnet in 158 of 184, missed measured ordered moments by 0.3 μB on average, and gave an order to 10 of 11 that really have none. Its competing phases and elements may have used any of our builds. Put on one zero, their energies agreed within 0.13 meV per atom in nine of ten, but about one magnetic run in fifty ended in another state."}, "notes": ["The moments are spins alone, and a site's is that within a sphere whose radius is about 0.4 of its atom's shortest bond.", "A label such as Br2 counts that element's sites, in the structure's order.", "The values with spin–orbit coupling rest on a further run, with no atom moved and the spins started along c. All the others leave it out.", "In our tests on five chlorides and bromides, the gap in r²SCAN with a U was up to 1.5 eV too narrow."], "caution": "Some of these results are doubtful; see the notes after them.", "structure": {"cell": {"a": 6.855, "c": 13.157}, "sites": [["Tl", "1a", 0, 0, 0], ["Tl", "1b", 0, 0, 0.5], ["Mn", "4h", "1/3", "2/3", 0.2588], ["Br", "6k", 0.3452, 0, 0.3807], ["Br", "6k", 0.3681, 0, 0.8493]], "relaxed_in": "r²SCAN+U+rVV10 (U = 1.7 eV on Mn)", "starting_structure": "a calculated one from the Alexandria database"}, "values": {"magnetic_order": "antiferromagnetic", "kind_of_order_is_decided_in_this_method": true, "net_moment_μB_per_formula_unit": 0.0, "site_moments_μB": {"Mn": [4.48, -4.48], "Br2": [0.04, -0.04]}, "with_spin_orbit": {"sizes_of_spin_moments_μB": {"Mn": 4.48}}, "without_it_on_the_same_k_points": {"sizes_of_spin_moments_μB": {"Mn": 4.49}}, "list_of_orders": [{"order": "parallel spins", "energy_meV_per_magnetic_atom": 0}, {"order": "the ground state's order (spins opposed in none of the Mn–Mn pairs at 3.95 Å and half at 6.47 Å)", "energy_meV_per_magnetic_atom": 21}, {"order": "spins opposed in 2/3 of the Mn–Mn pairs at 3.95 Å and none at 6.47 Å", "energy_meV_per_magnetic_atom": 25}, {"order": "spins opposed in 1/3 of the Mn–Mn pairs at 3.95 Å and all at 6.47 Å", "energy_meV_per_magnetic_atom": 28}, {"order": "spins opposed in all of the Mn–Mn pairs at 3.95 Å and none at 6.47 Å", "energy_meV_per_magnetic_atom": 32}]}, "ground_state": {"method": "r²SCAN+U+rVV10", "program": "dft", "energy_above_hull_meV_per_atom": 55}, "notes_on_the_results": {"notes": ["By their coarse meshes of k-points, the list's energies can be several meV off.", "The crystal's relaxation began in space group P-31m with 9 atoms in the primitive cell, and didn't keep that symmetry.", "Spins are parallel out to 3.96 Å, and opposed in all of the Mn–Mn pairs at 6.35 Å and in none at 6.81 Å. The spins form (001) layers 6.3 to 6.8 Å apart, two up and two down.", "This is the lowest state found from 14 collinear starts. The list's distances and energies, per Mn, are from rougher runs with fewer k-points, on the structure relaxed from parallel spins. With the two compared states relaxed and with the full k-points, this state lies 3.6 meV per Mn below parallel spins. The list leaves out further states, from +29 up.", "This order ends lower than in the list, after a relaxation that strains the crystal by up to 1.6% and shifts atoms by up to 0.24 Å.", "The electrons with a U may settle in several states, and this is the lowest that a search found in this cell.", "The ground state's band edges weren't searched for again with spin–orbit coupling, so its gap with that may be too wide."]}}